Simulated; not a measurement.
{"formula": "Sc5Zn4Ga", "space_group": "P4/mmm", "property": "electric field gradients and quadrupole couplings", "method": {"name": "r²SCAN", "program": "dft", "known_error": "In our tests on 74 crystals, 83 quadrupole couplings of various elements lay typically 10% from the measured ones, and within 25% four times in five, though small ones can be far off."}, "notes": ["The gradients are for atoms at rest. Vzz is the tensor's principal value of largest size. A coupling is the size of eQVzz/h, for the isotope's tabulated quadrupole moment Q (Stone, IAEA, INDC(NDS)-0833, 2021). A site's number counts its element's sites in the structure's order."], "caution": "Some of these results are doubtful; see the notes after them.", "structure": {"cell": {"a": 3.333, "c": 16.648}, "sites": [["Sc", "1a", 0, 0, 0], ["Sc", "2g", 0, 0, 0.2], ["Sc", "2g", 0, 0, 0.3989], ["Zn", "2h", 0.5, 0.5, 0.1005], ["Zn", "2h", 0.5, 0.5, 0.2983], ["Ga", "1d", 0.5, 0.5, 0.5]], "relaxed_in": "r²SCAN", "starting_structure": "a calculated one from the Alexandria database"}, "values": {"sites": {"Sc1": {"Vzz_1e21_V_per_m2": -0.03}, "Sc2": {"Vzz_1e21_V_per_m2": 0.08, "asymmetry": 0.0, "isotope": "45Sc", "quadrupole_coupling_size_MHz": 0.417, "highest_NQR_line_MHz": 0.089}, "Sc3": {"Vzz_1e21_V_per_m2": -0.18, "asymmetry": 0.0, "isotope": "45Sc", "quadrupole_coupling_size_MHz": 0.98, "highest_NQR_line_MHz": 0.21}, "Zn1": {"Vzz_1e21_V_per_m2": -0.15, "asymmetry": 0.0, "isotope": "67Zn", "quadrupole_coupling_size_MHz": 0.45, "highest_NQR_line_MHz": 0.135}, "Zn2": {"Vzz_1e21_V_per_m2": 1.22, "asymmetry": 0.0, "isotope": "67Zn", "quadrupole_coupling_size_MHz": 3.59, "highest_NQR_line_MHz": 1.08}, "Ga": {"Vzz_1e21_V_per_m2": -2.89, "asymmetry": 0.0, "Vzz_axis": "along c", "isotope": "69Ga", "quadrupole_coupling_size_MHz": 12.0, "highest_NQR_line_MHz": 5.99}}}, "ground_state": {"method": "r²SCAN", "program": "dft", "energy_above_hull_meV_per_atom": 7, "magnetic_order": "none"}, "notes_on_the_results": {"notes": ["By Löwdin's projections, Ga's p orbital along the axis of Vzz holds 1.05 electrons, and the two across it 0.86 each on average. These counts move charge from anions to cations, so they compare only between sites with like neighbours, and to about 0.03 electron. In our tests an imbalance of under 0.2 electron followed the gradient poorly.", "At Sc1, Sc2, Sc3, Zn1 and Zn2, a coarser mesh of k-points may change the gradient by up to a quarter, or by 0.04 × 10²¹ V/m² where it is small.", "At Sc1 the asymmetry comes out as 0.00, and 45Sc's coupling and highest NQR line as 0.172 and 0.037 MHz. Only Vzz is given as a value, and it shows only that the gradient is near zero, since in a metal so small a one may be mostly the k-mesh's noise."]}, "run_times": {"this_property": ["r²SCAN single point with electric field gradients (10 atoms, 2,166 k-points): 16 s on 16 vCPUs (AMD EPYC).", "r²SCAN single point with electric field gradients (10 atoms, 1,024 k-points): 37 s on 4 vCPUs (AMD EPYC).", "r²SCAN single point (10 atoms, 484 k-points): 29 s on 4 vCPUs (AMD EPYC).", "Together these used 8.7 vCPU-minutes."]}}